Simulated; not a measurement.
{"formula": "Ba2LaTeO6", "space_group": "I4/m", "property": "plasma frequency and Fermi velocity", "method": {"name": "r²SCAN", "program": "The DFT code and BoltzTraP2 26.3.1", "known_error": "In our tests on 28 metals, its plasma frequencies missed the measured ones by 13% in the median and were mostly too high, most of all in the magnets Fe and FeSn, at 1.7 and 2.6 times the measured."}, "notes": ["BoltzTraP2 interpolated the bands from 186 irreducible k-points. The sums over the Fermi surface are at 300 K, without spin–orbit coupling. The plasma frequency is Drude's, unscreened. All electrons are taken to have one mean free path λ, which isn't calculated. Correlations that make electrons heavier are left out.", "These are the figures of the magnetic order that is given, and can change much with that order.", "The remaining notes are on the crystal's structure and ground state.", "Without a U, r²SCAN can turn an insulating oxide or halide with moments into a metal.", "r²SCAN can give a metal moments that are too large, or that the real one lacks, and can choose the wrong order."], "caution": "The crystal's structure or ground state is in some doubt; see the notes after the results.", "values": {"plasma_frequency_eV": 1.91, "rms_fermi_velocity_1e5_m_per_s": 2.93, "resistivity_times_mean_free_path_1e-16_ohm_m2": 41.4, "lowest_plasma_frequency_eV": 1.86, "highest_plasma_frequency_eV": 2.01, "resistivity_times_mean_free_path_along_best_axis_1e-16_ohm_m2": 35.9, "resistivity_times_mean_free_path_along_worst_axis_1e-16_ohm_m2": 44.7, "spin_polarisation_of_current_percent": -4}, "structure": {"cell": {"a": 6.147, "c": 8.845}, "sites": [["Ba", "4d", 0, 0.5, 0.25], ["La", "2a", 0, 0, 0], ["Te", "2b", 0, 0, 0.5], ["O", "4e", 0, 0, 0.266], ["O", "8h", 0.2156, 0.3206, 0]], "relaxed_in": "r²SCAN", "starting_structure": "a calculated one from the Open Quantum Materials Database"}, "ground_state": {"method": "r²SCAN", "program": "dft", "energy_above_hull_meV_per_atom": 139, "magnetic_order": "ferromagnetic", "kind_of_order_is_decided_in_this_method": false}, "notes_on_the_results": {"notes": ["The plasma frequency is 1.86 eV in the ab plane and 2.01 along c, with a root mean square of 1.91.", "The resistivity times λ is 44.7 × 10⁻¹⁶ Ω m² in the ab plane and 35.9 along c, with a harmonic mean of 41.4.", "The mean plasma frequency is 1.33 eV for the majority spin and 1.38 eV for the minority spin, which add in squares. In these sums the two spins have 0.16 and 0.11 states per eV and atom, with root-mean-square velocities of 2.63 and 3.33 × 10⁵ m/s. With one relaxation time, the current's spin polarisation is 4%, in favour of the minority spin.", "The remaining notes are on the crystal's structure and ground state.", "The magnetic order is undecided, since no order with opposed spins was tried.", "By the formula's charges, its Te has a partly filled s shell, so in the real crystal those ions may split into two valences, and have no moments. In our tests the lowest forms of BaBiO₃, SrBiO₃ and BiO₂ had two Bi sites and no moments."]}, "run_times": {"this_property": ["r²SCAN single point with band energies, 3 runs (10 atoms, 8×8×8 k-mesh, spin-polarised): from 10 s (bands at 67 k-points) to 41 s (bands at 320 k-points) on 16 vCPUs, summing to 84 s.", "BoltzTraP2, band interpolation and Boltzmann transport, 2 runs (10 atoms, 2 bands): 4 s (67 irreducible k-points) and 4 s (186 irreducible k-points) on 4 vCPUs (AMD EPYC).", "Together these used 23 vCPU-minutes."]}}